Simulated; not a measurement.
{"formula": "Ti3MoIn2", "space_group": "Cmmm", "property": "orbital make-up of the electronic states", "method": {"name": "r²SCAN, with Löwdin's projections of the states", "program": "our DFT code", "known_error": "In our tests on 61 crystals, our DFT code and VASP agreed within 0.05 eV on a centre and 1 point on a share nine times in ten, but another choice of orbitals often changes a share by 10 to 60% of itself, and typically moves a centre by 0.1 eV, or by 0.3 for an early metal's d and 0.7 for a metal's p."}, "notes": ["Our DFT code projects the states on free atoms' orbitals, made orthogonal by Löwdin's method, and our own script averages over energy, so counts and shares are approximate.", "A shell's centre is the mean energy of the middle 80% of its filled states, over all its element's atoms, and its marks are the means around their 10% and 90% points. Its count includes its share of the bonds, so a formally empty shell has one too.", "Energies are from the Fermi level, and states are counted down to −17 eV. A shell may have gaps between its marks, so its centre is a mean and needn't be a level. Weight in a distant band can pull a mark far out, and the centre too.", "Densities of states are of both spins, and are converged to about 5%, except beside narrow peaks and in dips. Those at the Fermi level are averaged over about 0.1 eV, so beside a steep edge they take in its tail.", "The rest of the states lies in shells that aren't named, such as most elements' outer s, or in no orbital, as between the atoms. Most metals' empty p shells aren't projected on, so their neighbours' counts and shares take in part of that weight.", "These states are calculated without spin–orbit coupling, which would split In 5p."], "values": {"filled_shells": {"Ti 3d": {"electrons_per_atom": 2.9, "centre_eV": -1.63, "lower_mark_eV": -3.9, "upper_mark_eV": -0.4}, "Mo 4d": {"electrons_per_atom": 5.5, "centre_eV": -1.98, "lower_mark_eV": -3.4, "upper_mark_eV": -1.1}, "In 5s": {"electrons_per_atom": 1.1, "centre_eV": -6.45, "lower_mark_eV": -8.6, "upper_mark_eV": -3.3}, "In 5p": {"electrons_per_atom": 2.5, "centre_eV": -3.0, "lower_mark_eV": -6.4, "upper_mark_eV": -1.1}}, "states_at_the_fermi_level_per_eV_per_atom": 0.36, "mean_states_per_eV_per_atom_in_ranges_from_the_fermi_level": {"−1.5 to 0 eV": 0.81, "−0.3 to 0 eV": 0.47, "0 to 0.3 eV": 0.63, "0 to 1.5 eV": 1.09}, "shares_at_the_fermi_level_percent": {"Ti 3d": 82, "In 5p": 7, "Mo 4d": 6, "the rest": 5}, "states_at_the_fermi_level_per_eV_per_atom_of_its_element": {"Ti 3d": 0.6, "Mo 4d": 0.12, "In 5s": 0.004, "In 5p": 0.071}}, "structure": {"cell": {"a": 4.662, "b": 13.908, "c": 6.584}, "sites": [["Ti", "4k", 0, 0, 0.2401], ["Ti", "8n", 0, 0.3246, 0.223], ["Mo", "4i", 0, 0.1634, 0], ["In", "2b", 0.5, 0, 0], ["In", "2c", 0.5, 0, 0.5], ["In", "4j", 0, 0.1646, 0.5]], "relaxed_in": "r²SCAN", "starting_structure": "a calculated one from the Alexandria database"}, "ground_state": {"method": "r²SCAN", "program": "our DFT code", "energy_above_hull_meV_per_atom": 20, "magnetic_order": "none"}, "notes_on_the_results": {"notes": ["Within 1.5 eV of the Fermi level the density of states, per eV and atom and averaged over about 0.1 eV, is highest (1.70) at −1.40 eV. It stays above half of that from −2.03 to −1.12 eV, which reaches beyond those 1.5 eV. Within 1.5 eV of the Fermi level it is lowest (0.36) at −0.05 eV."]}, "run_times": {"this_property": ["Our DFT code, r²SCAN single point with density of states (12 atoms, 384 k-points, 2,250-point k-mesh for the density of states): 48 s on 16 vCPUs (AMD EPYC)."]}}